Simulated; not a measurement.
{"material": "amorphous Mg₀.₉Ge₀.₁O₀.₆₇N₀.₂₉ on Si", "family": "amorphous insulators on silicon, germanium and other cubic channels", "design": {"channel": "Si", "host": "Mg", "guest": "Ge", "share": 0.1, "nitrogen": 0.3}, "what": "one periodic stack of amorphous Mg₀.₉Ge₀.₁O₀.₆₇N₀.₂₉ and Si(001), with two interfaces", "formula": "Mg69Ge8N26O62Si88", "method": "A stack is periodic, with two abrupt interfaces on Si(001), and has no native oxide, interlayer, hydrogen or fixed charge. The insulator has just enough extra anions to take the electrons of the faces' cut bonds. The insulator was melted and quenched between the faces by the learned potential PET-MAD, with every mass set to 25 u, under restraints that keep the channel whole, its back bonds free of anions, the anions apart and the film unpolarised. Then r²SCAN relaxed it for up to about eight steps at one k-point, with the channel's inner planes held, and lined up the two sides by the potentials at their atoms. The insulator's edges are medians over 6 cells of the glass alone, which PET-MAD quenched and r²SCAN relaxed. They are from PBE0 with 1/ε∞ of exact exchange, in one snapshot of PET-MAD's zero-point and 300 K vibrations. The channel's edges are HSE06's at r²SCAN's lattice, with the valence edge raised as spin–orbit coupling raises r²SCAN's. The code is our DFT code, but for the channel's lattice and spin–orbit shift and the glass's ε∞, which are VASP's.", "check_against_measurements": {"summary": "This method failed its check, against internal photoemission from one group on 12 channels and photoemission from seven groups on silicon. Between channels, a change in the insulator's conduction edge over the channel's valence edge was 0.68 eV off (root mean square), where 0.5 was allowed and predicting no change gives 0.70. A change of insulator was 0.69 eV off for electrons, against 0.64, and 0.87 for holes, against 0.92. Without silica, both were about twice as far off as predicting no change. Against internal photoemission, the conduction edges of insulators other than silica lay 0.5 eV too low on silicon, on average, and 0.5 eV too high on germanium. Barriers for holes were 0.7 eV too high on average, and Al₂O₃'s and HfO₂'s on silicon 0.9 to 2.3 eV too high. Nine of the alloy channels weren't compared, SiGe among them. The channel's gap, which the barrier for electrons subtracts, is unchecked, as are the density, the permittivity and the bonds.", "properties": {}}, "caveats": ["The potential feels no long-range field, and it sets where the ions near the interface end up, and so the interface's dipole. Melting eight pairs again in r²SCAN moved their mean barriers by up to 0.7 eV, and the standard errors leave that out.", "A stack has a gap if r²SCAN gives it over 0.3 eV at its one k-point. The others are averaged in, and the mean is unsound if they are the majority.", "By our own rule, a cell is partly crystallised if its cations' strongest Bragg peak is over half a perfect crystal's. Glassy ones have 0.15 to 0.4 of it, and some lie between.", "The hybrid's gaps of these glasses can miss those of real films by about 2 eV either way. Silica's is 9.9 eV against a measured 8.9 (Afanas'ev and Stesmans, 2000)."], "against_photoemission": "This very pair wasn't compared. In the check's MgO on Si, the insulator's conduction edge over the channel's valence edge is 0.80 eV below one group's measured value, and the barrier for holes is 0.31 eV above what follows from that group's gap of the insulator. Nitrogen moves the valence edge, and this design may miss by another amount.", "this_stack": {"electron_barrier_ev": null, "hole_barrier_ev": null, "r2scan_gap_at_one_k_point_ev": 0.061}, "mean_of_all_stacks": {"electron_barrier_ev": null, "hole_barrier_ev": null, "percent_with_a_gap": 40.0}, "partly_crystallised": false, "strongest_bragg_peak_of_the_cations": 0.314, "mean_atom_of_the_channel_faces": {"bonds_to_insulator_anions": 2.0, "bonds_to_insulator_cations": 0.312, "bonds_along_the_face": 0.0, "share_with_under_four_bonds": 0.0}, "largest_force_left_ev_angstrom": 0.057, "quench_ps": 14.1, "structure_from_learned_potential": {"lattice_angstrom": [[10.88, 0.0, 0.0], [0.0, 10.88, 0.0], [0.0, 0.0, 33.252]], "sites_fractional": [["Si", 0.9714, 0.974, 0.4057], ["Si", 0.2606, 0.2764, 0.4026], ["Si", 0.0317, 0.5313, 0.4174], ["Si", 0.2416, 0.7327, 0.4075], ["Si", 0.5018, 0.0283, 0.4095], ["Si", 0.7355, 0.2223, 0.4177], ["Si", 0.4685, 0.4904, 0.4106], ["Si", 0.7507, 0.7758, 0.4125], ["Si", 0.1139, 0.3875, 0.3666], ["Si", 0.3689, 0.129, 0.3657], ["Si", 0.1207, 0.8676, 0.3679], ["Si", 0.3756, 0.6272, 0.3646], ["Si", 0.6287, 0.3766, 0.3755], ["Si", 0.8698, 0.1273, 0.3691], ["Si", 0.6159, 0.8813, 0.3693], ["Si", 0.8737, 0.6281, 0.3753], ["Si", 0.9978, 0.25, 0.3278], ["Si", 0.245, 0.9973, 0.3275], ["Si", 0.9942, 0.7445, 0.3281], ["Si", 0.2486, 0.5003, 0.3258], ["Si", 0.5051, 0.2555, 0.3287], ["Si", 0.7473, 0.001, 0.3276], ["Si", 0.5024, 0.7525, 0.3266], ["Si", 0.7507, 0.5009, 0.3318], ["Si", 0.125, 0.125, 0.2863], ["Si", 0.375, 0.375, 0.2863], ["Si", 0.125, 0.625, 0.2863], ["Si", 0.375, 0.875, 0.2863], ["Si", 0.625, 0.125, 0.2863], ["Si", 0.875, 0.375, 0.2863], ["Si", 0.625, 0.625, 0.2863], ["Si", 0.875, 0.875, 0.2863], ["Si", 0.0, 0.0, 0.2454], ["Si", 0.25, 0.25, 0.2454], ["Si", 0.0, 0.5, 0.2454], ["Si", 0.25, 0.75, 0.2454], ["Si", 0.5, 0.0, 0.2454], ["Si", 0.75, 0.25, 0.2454], ["Si", 0.5, 0.5, 0.2454], ["Si", 0.75, 0.75, 0.2454], ["Si", 0.125, 0.375, 0.2045], ["Si", 0.375, 0.125, 0.2045], ["Si", 0.125, 0.875, 0.2045], ["Si", 0.375, 0.625, 0.2045], ["Si", 0.625, 0.375, 0.2045], ["Si", 0.875, 0.125, 0.2045], ["Si", 0.625, 0.875, 0.2045], ["Si", 0.875, 0.625, 0.2045], ["Si", 0.0, 0.25, 0.1636], ["Si", 0.25, 0.0, 0.1636], ["Si", 0.0, 0.75, 0.1636], ["Si", 0.25, 0.5, 0.1636], ["Si", 0.5, 0.25, 0.1636], ["Si", 0.75, 0.0, 0.1636], ["Si", 0.5, 0.75, 0.1636], ["Si", 0.75, 0.5, 0.1636], ["Si", 0.125, 0.125, 0.1227], ["Si", 0.375, 0.375, 0.1227], ["Si", 0.125, 0.625, 0.1227], ["Si", 0.375, 0.875, 0.1227], ["Si", 0.625, 0.125, 0.1227], ["Si", 0.875, 0.375, 0.1227], ["Si", 0.625, 0.625, 0.1227], ["Si", 0.875, 0.875, 0.1227], ["Si", 0.0046, 0.9951, 0.0809], ["Si", 0.2504, 0.2488, 0.0801], ["Si", 0.0034, 0.4967, 0.0832], ["Si", 0.2572, 0.7433, 0.081], ["Si", 0.4966, 0.0042, 0.0827], ["Si", 0.7474, 0.2548, 0.0815], ["Si", 0.5019, 0.4998, 0.0792], ["Si", 0.7556, 0.7456, 0.081], ["Si", 0.12, 0.3722, 0.0404], ["Si", 0.3753, 0.1243, 0.038], ["Si", 0.1313, 0.8634, 0.0402], ["Si", 0.3796, 0.6224, 0.0356], ["Si", 0.6322, 0.3825, 0.0365], ["Si", 0.8776, 0.1286, 0.0436], ["Si", 0.6245, 0.8779, 0.0447], ["Si", 0.8906, 0.6209, 0.0408], ["Si", 0.9712, 0.2682, 0.9987], ["Si", 0.269, 0.9717, 0.9988], ["Si", 0.0407, 0.7139, 0.9955], ["Si", 0.2276, 0.5071, 0.9977], ["Si", 0.5266, 0.2288, 0.998], ["Si", 0.7365, 0.0189, 0.0057], ["Si", 0.4912, 0.7822, 0.9987], ["Si", 0.7899, 0.487, 0.9958], ["N", 0.1055, 0.0769, 0.6024], ["Mg", 0.8994, 0.3138, 0.9185], ["Mg", 0.8567, 0.8376, 0.5612], ["N", 0.0859, 0.459, 0.8089], ["O", 0.8936, 0.9743, 0.7606], ["O", 0.2478, 0.6358, 0.7185], ["O", 0.0275, 0.1824, 0.7454], ["Mg", 0.7296, 0.68, 0.5066], ["O", 0.0838, 0.4208, 0.7213], ["Mg", 0.5899, 0.1461, 0.4809], ["O", 0.0492, 0.7299, 0.7462], ["Mg", 0.9943, 0.0004, 0.9535], ["Mg", 0.6346, 0.5762, 0.678], ["Mg", 0.6755, 0.3338, 0.8613], ["Mg", 0.9456, 0.8176, 0.7831], ["Ge", 0.1598, 0.7768, 0.8462], ["Mg", 0.9569, 0.4299, 0.6049], ["Ge", 0.9106, 0.086, 0.7235], ["Mg", 0.1079, 0.067, 0.7849], ["Mg", 0.2318, 0.4738, 0.6862], ["N", 0.9941, 0.2399, 0.5274], ["Mg", 0.4472, 0.3293, 0.7815], ["Mg", 0.1184, 0.3802, 0.5409], ["Mg", 0.3866, 0.0792, 0.7722], ["N", 0.0132, 0.4605, 0.4622], ["N", 0.4175, 0.9097, 0.6802], ["Mg", 0.5582, 0.9122, 0.5465], ["Mg", 0.1358, 0.2867, 0.8428], ["N", 0.7887, 0.5379, 0.6059], ["Mg", 0.711, 0.9384, 0.7787], ["Mg", 0.5489, 0.2084, 0.5623], ["O", 0.5265, 0.6574, 0.6387], ["O", 0.7706, 0.2035, 0.894], ["O", 0.3266, 0.8086, 0.4395], ["N", 0.5491, 0.7286, 0.8531], ["O", 0.3566, 0.3884, 0.418], ["O", 0.2067, 0.0118, 0.9563], ["Ge", 0.5292, 0.8263, 0.7096], ["O", 0.4956, 0.2725, 0.5078], ["O", 0.5785, 0.7639, 0.9597], ["Mg", 0.7578, 0.7442, 0.7273], ["N", 0.8227, 0.6286, 0.6868], ["N", 0.6641, 0.9118, 0.7199], ["O", 0.9707, 0.0427, 0.6774], ["O", 0.981, 0.9684, 0.8963], ["O", 0.0256, 0.1923, 0.9586], ["O", 0.9104, 0.7999, 0.6158], ["O", 0.266, 0.7183, 0.8092], ["Mg", 0.576, 0.6663, 0.7915], ["O", 0.0451, 0.5419, 0.5573], ["O", 0.4956, 0.2567, 0.9506], ["N", 0.5286, 0.548, 0.5552], ["Mg", 0.3379, 0.0135, 0.912], ["O", 0.5194, 0.0042, 0.8999], ["Ge", 0.1474, 0.5665, 0.6], ["Mg", 0.9849, 0.3435, 0.7693], ["N", 0.7743, 0.7315, 0.7888], ["O", 0.6328, 0.1184, 0.9873], ["N", 0.0743, 0.6635, 0.8748], ["O", 0.1699, 0.8543, 0.6625], ["Mg", 0.0979, 0.7116, 0.6883], ["Mg", 0.9641, 0.5898, 0.5072], ["Mg", 0.9314, 0.909, 0.485], ["O", 0.6862, 0.788, 0.5543], ["O", 0.3608, 0.4069, 0.6478], ["N", 0.7671, 0.227, 0.4667], ["Mg", 0.1822, 0.5305, 0.914], ["Mg", 0.9215, 0.46, 0.6951], ["O", 0.479, 0.5509, 0.4557], ["O", 0.6704, 0.7414, 0.4526], ["Ge", 0.0002, 0.4977, 0.8569], ["O", 0.4883, 0.9591, 0.7997], ["Mg", 0.2795, 0.5204, 0.8232], ["Mg", 0.4021, 0.5638, 0.7415], ["N", 0.2846, 0.6481, 0.597], ["Mg", 0.4415, 0.4167, 0.9276], ["Mg", 0.2399, 0.0016, 0.6903], ["N", 0.8316, 0.4885, 0.8547], ["O", 0.7981, 0.9619, 0.9656], ["O", 0.2166, 0.1868, 0.6762], ["N", 0.8695, 0.3662, 0.9775], ["O", 0.9189, 0.9998, 0.5379], ["N", 0.5381, 0.2386, 0.8312], ["Mg", 0.8735, 0.3647, 0.485], ["Mg", 0.8167, 0.5477, 0.796], ["O", 0.2641, 0.2135, 0.7902], ["Mg", 0.2852, 0.0352, 0.5775], ["N", 0.4578, 0.5157, 0.797], ["Mg", 0.5739, 0.0591, 0.8418], ["Mg", 0.695, 0.3192, 0.7324], ["N", 0.3279, 0.451, 0.878], ["N", 0.426, 0.9156, 0.5955], ["Mg", 0.2734, 0.2712, 0.6221], ["Ge", 0.496, 0.9947, 0.6366], ["O", 0.3832, 0.8804, 0.9835], ["Mg", 0.7703, 0.7717, 0.9606], ["Mg", 0.3221, 0.9351, 0.4847], ["Mg", 0.0897, 0.158, 0.4764], ["O", 0.8615, 0.8781, 0.426], ["O", 0.6304, 0.3902, 0.6811], ["N", 0.55, 0.6739, 0.7278], ["Mg", 0.0405, 0.1908, 0.6503], ["N", 0.2057, 0.0627, 0.5188], ["Mg", 0.6994, 0.4544, 0.5553], ["Mg", 0.7268, 0.7931, 0.8448], ["Mg", 0.1128, 0.5637, 0.7571], ["O", 0.7601, 0.5844, 0.9602], ["O", 0.5947, 0.4591, 0.8973], ["N", 0.16, 0.6173, 0.4276], ["N", 0.0582, 0.3873, 0.8944], ["Ge", 0.0589, 0.0981, 0.551], ["O", 0.3721, 0.1962, 0.579], ["O", 0.0769, 0.8895, 0.818], ["O", 0.1432, 0.3861, 0.6014], ["Mg", 0.2157, 0.8015, 0.756], ["Mg", 0.619, 0.0829, 0.7054], ["Mg", 0.4022, 0.6945, 0.5524], ["Mg", 0.8002, 0.1559, 0.5347], ["O", 0.9666, 0.7963, 0.9619], ["Mg", 0.6385, 0.6612, 0.5929], ["Mg", 0.2033, 0.2681, 0.7322], ["O", 0.7736, 0.7602, 0.9005], ["Mg", 0.4558, 0.448, 0.5089], ["Mg", 0.7306, 0.5753, 0.9011], ["O", 0.7973, 0.5105, 0.5103], ["O", 0.4597, 0.0199, 0.4564], ["N", 0.1381, 0.6125, 0.9737], ["Mg", 0.4908, 0.5448, 0.8579], ["O", 0.4372, 0.8177, 0.5122], ["O", 0.7381, 0.9771, 0.8357], ["O", 0.249, 0.1634, 0.8864], ["Mg", 0.4586, 0.3276, 0.6903], ["Mg", 0.3368, 0.7856, 0.637], ["O", 0.2731, 0.403, 0.513], ["Mg", 0.4104, 0.8342, 0.8335], ["O", 0.0278, 0.1435, 0.8335], ["Mg", 0.3257, 0.2266, 0.519], ["Mg", 0.8698, 0.0752, 0.8614], ["Mg", 0.4838, 0.7358, 0.4617], ["O", 0.5166, 0.2068, 0.7336], ["Mg", 0.9534, 0.7893, 0.9027], ["Mg", 0.6279, 0.1344, 0.9258], ["O", 0.2378, 0.9813, 0.7499], ["Mg", 0.209, 0.4474, 0.461], ["O", 0.9005, 0.7547, 0.5093], ["O", 0.8311, 0.4206, 0.7528], ["O", 0.2617, 0.8894, 0.8705], ["O", 0.6349, 0.0695, 0.5333], ["Mg", 0.7387, 0.3522, 0.6336], ["Mg", 0.3819, 0.2706, 0.8604], ["Ge", 0.8808, 0.6469, 0.6365], ["O", 0.6146, 0.1273, 0.4159], ["O", 0.026, 0.0165, 0.4489], ["O", 0.7729, 0.166, 0.7182], ["O", 0.9118, 0.3259, 0.6511], ["Mg", 0.1234, 0.0287, 0.8677], ["O", 0.278, 0.4166, 0.9607], ["O", 0.7087, 0.285, 0.5778], ["Mg", 0.1734, 0.2751, 0.9291], ["N", 0.0451, 0.5826, 0.6442], ["Mg", 0.0293, 0.9288, 0.6347], ["Mg", 0.5737, 0.8262, 0.905], ["O", 0.3407, 0.3945, 0.7289], ["O", 0.2075, 0.2456, 0.4466], ["Mg", 0.4297, 0.5271, 0.611]]}, "structure_after_r2scan": {"lattice_angstrom": [[10.88, 0.0, 0.0], [0.0, 10.88, 0.0], [0.0, 0.0, 33.252]], "sites_fractional": [["Si", 0.9704, 0.9742, 0.406], ["Si", 0.2613, 0.2771, 0.4029], ["Si", 0.0282, 0.5296, 0.4175], ["Si", 0.2388, 0.7324, 0.408], ["Si", 0.5018, 0.0283, 0.4094], ["Si", 0.7352, 0.2215, 0.4185], ["Si", 0.4674, 0.4919, 0.4111], ["Si", 0.7491, 0.7771, 0.4123], ["Si", 0.1136, 0.3869, 0.3665], ["Si", 0.368, 0.1289, 0.3658], ["Si", 0.12, 0.869, 0.3679], ["Si", 0.3749, 0.6277, 0.3644], ["Si", 0.6277, 0.3777, 0.3756], ["Si", 0.8697, 0.1283, 0.3691], ["Si", 0.6151, 0.8816, 0.3689], ["Si", 0.8713, 0.6277, 0.375], ["Si", 0.9982, 0.2499, 0.3277], ["Si", 0.2448, 0.9973, 0.3275], ["Si", 0.9941, 0.7443, 0.3286], ["Si", 0.2483, 0.4996, 0.3262], ["Si", 0.5048, 0.2554, 0.3292], ["Si", 0.7476, 0.0011, 0.3279], ["Si", 0.5019, 0.752, 0.3265], ["Si", 0.7499, 0.5005, 0.3313], ["Si", 0.125, 0.125, 0.2863], ["Si", 0.375, 0.375, 0.2863], ["Si", 0.125, 0.625, 0.2863], ["Si", 0.375, 0.875, 0.2863], ["Si", 0.625, 0.125, 0.2863], ["Si", 0.875, 0.375, 0.2863], ["Si", 0.625, 0.625, 0.2863], ["Si", 0.875, 0.875, 0.2863], ["Si", 0.0, 0.0, 0.2454], ["Si", 0.25, 0.25, 0.2454], ["Si", 0.0, 0.5, 0.2454], ["Si", 0.25, 0.75, 0.2454], ["Si", 0.5, 0.0, 0.2454], ["Si", 0.75, 0.25, 0.2454], ["Si", 0.5, 0.5, 0.2454], ["Si", 0.75, 0.75, 0.2454], ["Si", 0.125, 0.375, 0.2045], ["Si", 0.375, 0.125, 0.2045], ["Si", 0.125, 0.875, 0.2045], ["Si", 0.375, 0.625, 0.2045], ["Si", 0.625, 0.375, 0.2045], ["Si", 0.875, 0.125, 0.2045], ["Si", 0.625, 0.875, 0.2045], ["Si", 0.875, 0.625, 0.2045], ["Si", 0.0, 0.25, 0.1636], ["Si", 0.25, 0.0, 0.1636], ["Si", 0.0, 0.75, 0.1636], ["Si", 0.25, 0.5, 0.1636], ["Si", 0.5, 0.25, 0.1636], ["Si", 0.75, 0.0, 0.1636], ["Si", 0.5, 0.75, 0.1636], ["Si", 0.75, 0.5, 0.1636], ["Si", 0.125, 0.125, 0.1227], ["Si", 0.375, 0.375, 0.1227], ["Si", 0.125, 0.625, 0.1227], ["Si", 0.375, 0.875, 0.1227], ["Si", 0.625, 0.125, 0.1227], ["Si", 0.875, 0.375, 0.1227], ["Si", 0.625, 0.625, 0.1227], ["Si", 0.875, 0.875, 0.1227], ["Si", 0.0055, 0.9935, 0.0813], ["Si", 0.2519, 0.247, 0.0806], ["Si", 0.0051, 0.4946, 0.0831], ["Si", 0.258, 0.7418, 0.0808], ["Si", 0.4976, 0.0027, 0.0831], ["Si", 0.748, 0.2541, 0.0818], ["Si", 0.5031, 0.498, 0.0794], ["Si", 0.757, 0.7443, 0.0814], ["Si", 0.1217, 0.3678, 0.0405], ["Si", 0.3762, 0.1221, 0.0383], ["Si", 0.1302, 0.8621, 0.0401], ["Si", 0.3804, 0.6183, 0.0356], ["Si", 0.6326, 0.3803, 0.0364], ["Si", 0.878, 0.1262, 0.0446], ["Si", 0.6255, 0.8757, 0.0455], ["Si", 0.8904, 0.6197, 0.0411], ["Si", 0.9724, 0.2636, 0.9996], ["Si", 0.2707, 0.9696, 0.9996], ["Si", 0.0408, 0.7106, 0.9962], ["Si", 0.2287, 0.502, 0.9978], ["Si", 0.5279, 0.2243, 0.9987], ["Si", 0.7366, 0.0168, 0.0066], ["Si", 0.4923, 0.7791, 0.0002], ["Si", 0.7904, 0.4842, 0.9965], ["N", 0.1046, 0.0794, 0.6022], ["Mg", 0.9007, 0.3082, 0.9202], ["Mg", 0.8533, 0.8394, 0.5609], ["N", 0.0829, 0.4559, 0.8083], ["O", 0.91, 0.973, 0.7601], ["O", 0.2517, 0.6345, 0.7177], ["O", 0.0292, 0.1838, 0.7468], ["Mg", 0.7273, 0.6812, 0.5063], ["O", 0.083, 0.4215, 0.7202], ["Mg", 0.5881, 0.1436, 0.4809], ["O", 0.053, 0.7254, 0.745], ["Mg", 0.9907, 0.9946, 0.9548], ["Mg", 0.63, 0.5818, 0.6767], ["Mg", 0.6776, 0.3309, 0.8627], ["Mg", 0.9477, 0.8042, 0.782], ["Ge", 0.1558, 0.7665, 0.8471], ["Mg", 0.9526, 0.4335, 0.604], ["Ge", 0.915, 0.0896, 0.7226], ["Mg", 0.0715, 0.043, 0.785], ["Mg", 0.2332, 0.4711, 0.6859], ["N", 0.9932, 0.2419, 0.5273], ["Mg", 0.4586, 0.3236, 0.7821], ["Mg", 0.1175, 0.3811, 0.5418], ["Mg", 0.3547, 0.0716, 0.7807], ["N", 0.0103, 0.4608, 0.4624], ["N", 0.4151, 0.9127, 0.6829], ["Mg", 0.554, 0.9129, 0.5477], ["Mg", 0.1297, 0.2779, 0.8412], ["N", 0.7855, 0.5416, 0.6044], ["Mg", 0.7334, 0.939, 0.7788], ["Mg", 0.5467, 0.2094, 0.5613], ["O", 0.5203, 0.6622, 0.6377], ["O", 0.7711, 0.2004, 0.8961], ["O", 0.3202, 0.8061, 0.441], ["N", 0.5486, 0.7243, 0.8537], ["O", 0.3567, 0.3892, 0.4179], ["O", 0.2106, 0.0111, 0.9569], ["Ge", 0.5268, 0.8331, 0.7132], ["O", 0.4928, 0.2713, 0.5066], ["O", 0.5785, 0.7599, 0.9609], ["Mg", 0.7501, 0.7402, 0.7279], ["N", 0.8166, 0.6327, 0.6857], ["N", 0.6636, 0.916, 0.7235], ["O", 0.9716, 0.0466, 0.6765], ["O", 0.9781, 0.9634, 0.8978], ["O", 0.0244, 0.1874, 0.9593], ["O", 0.9089, 0.8038, 0.6151], ["O", 0.2617, 0.7109, 0.8096], ["Mg", 0.5741, 0.6653, 0.7924], ["O", 0.0434, 0.5427, 0.557], ["O", 0.4932, 0.2522, 0.9516], ["N", 0.525, 0.5482, 0.5548], ["Mg", 0.3367, 0.0098, 0.9116], ["O", 0.5178, 0.9979, 0.9007], ["Ge", 0.1441, 0.5677, 0.6004], ["Mg", 0.9817, 0.3477, 0.767], ["N", 0.7756, 0.7303, 0.7891], ["O", 0.6347, 0.1161, 0.9873], ["N", 0.0704, 0.655, 0.8759], ["O", 0.1698, 0.8563, 0.6625], ["Mg", 0.1008, 0.7115, 0.6871], ["Mg", 0.96, 0.5899, 0.5074], ["Mg", 0.9288, 0.9114, 0.4853], ["O", 0.683, 0.7891, 0.5539], ["O", 0.3623, 0.4067, 0.6473], ["N", 0.7661, 0.2232, 0.4675], ["Mg", 0.181, 0.5235, 0.9141], ["Mg", 0.9213, 0.4663, 0.6934], ["O", 0.4771, 0.5531, 0.4559], ["O", 0.6684, 0.7439, 0.4524], ["Ge", 0.9988, 0.4919, 0.857], ["O", 0.4622, 0.9573, 0.8042], ["Mg", 0.2795, 0.5116, 0.8224], ["Mg", 0.4041, 0.5603, 0.7413], ["N", 0.2821, 0.6486, 0.5974], ["Mg", 0.4401, 0.4088, 0.9269], ["Mg", 0.2355, 0.0029, 0.6913], ["N", 0.8297, 0.4842, 0.8551], ["O", 0.8012, 0.9563, 0.9677], ["O", 0.2165, 0.1876, 0.6768], ["N", 0.8717, 0.3635, 0.9793], ["O", 0.9168, 0.0011, 0.538], ["N", 0.5408, 0.2351, 0.8338], ["Mg", 0.8728, 0.3625, 0.4858], ["Mg", 0.8149, 0.5444, 0.7968], ["O", 0.275, 0.2294, 0.7959], ["Mg", 0.2838, 0.0367, 0.5781], ["N", 0.4604, 0.5116, 0.797], ["Mg", 0.5682, 0.0533, 0.8414], ["Mg", 0.6965, 0.3253, 0.7297], ["N", 0.3275, 0.4457, 0.8774], ["N", 0.426, 0.9226, 0.5976], ["Mg", 0.2737, 0.2718, 0.622], ["Ge", 0.4963, 0.9987, 0.6393], ["O", 0.3837, 0.8761, 0.9854], ["Mg", 0.771, 0.767, 0.9616], ["Mg", 0.3177, 0.9357, 0.4851], ["Mg", 0.0883, 0.1588, 0.4766], ["O", 0.8599, 0.879, 0.4256], ["O", 0.6295, 0.3973, 0.6787], ["N", 0.5491, 0.6772, 0.7285], ["Mg", 0.04, 0.1955, 0.6491], ["N", 0.2042, 0.0637, 0.5189], ["Mg", 0.6958, 0.4567, 0.5546], ["Mg", 0.7253, 0.7914, 0.8452], ["Mg", 0.1164, 0.5611, 0.7565], ["O", 0.7611, 0.58, 0.9605], ["O", 0.5937, 0.4562, 0.8984], ["N", 0.1569, 0.615, 0.4258], ["N", 0.0581, 0.3793, 0.894], ["Ge", 0.0573, 0.0995, 0.5509], ["O", 0.3708, 0.1981, 0.5785], ["O", 0.0687, 0.8774, 0.8195], ["O", 0.1417, 0.3876, 0.6021], ["Mg", 0.2185, 0.7977, 0.7557], ["Mg", 0.6186, 0.0875, 0.7099], ["Mg", 0.3949, 0.6895, 0.551], ["Mg", 0.7982, 0.1569, 0.5346], ["O", 0.9668, 0.7895, 0.9619], ["Mg", 0.6337, 0.6627, 0.5921], ["Mg", 0.2034, 0.2684, 0.7336], ["O", 0.7711, 0.758, 0.9012], ["Mg", 0.4539, 0.447, 0.5086], ["Mg", 0.7298, 0.5718, 0.9016], ["O", 0.7935, 0.5108, 0.5094], ["O", 0.4593, 0.0157, 0.456], ["N", 0.1377, 0.6078, 0.9752], ["Mg", 0.4913, 0.5401, 0.8582], ["O", 0.4327, 0.8183, 0.5132], ["O", 0.7355, 0.9753, 0.8357], ["O", 0.2462, 0.1555, 0.8856], ["Mg", 0.4608, 0.331, 0.69], ["Mg", 0.3448, 0.784, 0.6379], ["O", 0.2709, 0.4037, 0.5129], ["Mg", 0.4037, 0.8241, 0.8363], ["O", 0.0224, 0.1332, 0.8341], ["Mg", 0.3234, 0.2269, 0.5189], ["Mg", 0.8655, 0.0712, 0.864], ["Mg", 0.4813, 0.7393, 0.462], ["O", 0.5324, 0.226, 0.7336], ["Mg", 0.9516, 0.784, 0.903], ["Mg", 0.6212, 0.1344, 0.9247], ["O", 0.2212, 0.9817, 0.7519], ["Mg", 0.205, 0.4459, 0.4611], ["O", 0.8984, 0.7559, 0.5089], ["O", 0.8296, 0.4265, 0.7514], ["O", 0.2553, 0.8795, 0.8719], ["O", 0.6323, 0.0689, 0.5335], ["Mg", 0.7359, 0.3568, 0.6322], ["Mg", 0.3738, 0.2641, 0.8566], ["Ge", 0.8765, 0.6514, 0.6357], ["O", 0.6142, 0.1274, 0.4159], ["O", 0.0249, 0.0167, 0.4492], ["O", 0.7763, 0.1666, 0.721], ["O", 0.9082, 0.3283, 0.6501], ["Mg", 0.1198, 0.0208, 0.8684], ["O", 0.2764, 0.4123, 0.9602], ["O", 0.7057, 0.2868, 0.5767], ["Mg", 0.1728, 0.2662, 0.9289], ["N", 0.0394, 0.5846, 0.6438], ["Mg", 0.0305, 0.9302, 0.634], ["Mg", 0.5747, 0.8214, 0.9061], ["O", 0.3397, 0.3929, 0.7285], ["O", 0.2057, 0.2468, 0.4466], ["Mg", 0.4272, 0.5275, 0.6104]]}, "definitions": "The barrier for holes is the channel's valence edge less the insulator's, and that for electrons is the insulator's conduction edge less the channel's. By our own rule, the glass's valence edge passes over one filled level for every 20 anions, which in oxides usually puts it 0.2 to 0.7 eV under the highest, and with nitrogen can put it further. Its conduction edge passes over up to as many empty levels that are spread over fewer than ten atoms.", "notes_on_the_results": {"why_null": "Most of this design's stacks have no gap, so charge can cross their interfaces and pin the line-up. The mean barriers are left null, as are those of each stack with no gap."}, "run_times": ["r²SCAN and HSE06 on the channel's crystal in our DFT code (8 atoms): 26 s on 16 vCPUs (Intel Xeon).", "melt, quench and vibrations of the glass with PET-MAD, 6 runs (135 atoms): 2,316 to 2,453 s each on 4 vCPUs (AMD EPYC).", "r²SCAN relaxation of the glass in our DFT code, 6 runs (135 atoms): 157 to 928 s each on 16 vCPUs (Intel Xeon).", "levels of the glass in our DFT code, once with HSE06 and twice with dielectric-dependent PBE0, 6 runs (135 atoms): 361 to 932 s each on 16 vCPUs (AMD EPYC, Intel Xeon).", "melt and quench of the insulator on the channel with PET-MAD, 10 runs (253 atoms): 505 to 1,545 s each on 16 vCPUs (AMD EPYC, Intel Xeon).", "r²SCAN relaxation of the stack in our DFT code, 10 runs (253 atoms): 168 to 289 s each on 16 vCPUs (AMD EPYC, Intel Xeon)."]}